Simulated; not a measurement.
{"formula": "IrIn6Ge2", "space_group": "P-62m", "property": "optical response and colour of a metal", "method": {"name": "r²SCAN", "program": "dft", "known_error": "In our tests on 21 metals, its reflectance near 633 nm missed the measured one by 4 percentage points in the median, but by 19 to 28 in copper, TiN and AuAl₂, and in an earlier test by 38 in VN."}, "notes": ["The spectrum is that of independent particles, without local fields or spin–orbit coupling. The free electrons' damping isn't calculated, but taken as 0.1 eV. The transitions between bands are smeared by 0.1 eV, and their lifetimes, which would smooth peaks and dips, are left out.", "A reflectance is a flat surface's at normal incidence, and the colour is that of its mirror reflection in daylight. They and ε are means over polarisations. The film is free-standing and has that mean ε, and the sunlight is AM1.5G. The sphere is far smaller than the wavelength, and a value for a range is a mean over photon energy.", "The lowest plasmon is taken as the first energy at which ε₁ rises through zero with an ε₂ under 2, or under 5 if that zero is sharp. The strongest peak of energy loss can lie far higher. Over 8 eV ε₁ often grazes zero, so the plasmon can be many eV wide, and another zero could have counted. Its energy hasn't been tested against measurement."], "values": {"unscreened_plasma_energy_of_free_electrons_eV": 4.86, "least_unscreened_plasma_energy_over_polarisations_eV": 4.25, "polarisation_of_plasmon_and_onset": "along c", "lowest_plasmon_eV": 12.87, "interband_onset_eV": null, "reflectance_percent": {"450 nm": 70, "550 nm": 70, "633 nm": 70, "650 nm": 70}, "permittivity_at_633_nm": {"ε1": -14, "ε2": 38}, "interband_ε2": {"0.5 eV": 77, "0.75 eV": 65, "1 eV": 50, "1.25 eV": 54, "1.5 eV": 50, "2 eV": 37, "3 eV": 17, "5 eV": 4.9}, "plasmonic_quality_−ε1/ε2_at_633_nm": 0.37, "colour_CIELAB": {"L*": 87, "a*": 1, "b*": 0, "C*": 1}, "sunlight_absorbed_by_an_opaque_piece_percent": 29, "daylight_through_a_10_nm_film_percent": 12, "width_of_hyperbolic_range_eV": 0.0, "absorption_of_a_small_sphere_in_water_um2_per_um3": {"400 to 700 nm": 9.3, "700 to 1350 nm": 2.7}, "mean_interband_ε2_from_800_to_2500_nm": 58}, "structure": {"cell": {"a": 7.42, "c": 4.172}, "sites": [["Ir", "1a", 0, 0, 0], ["In", "3f", 0.3795, 0, 0], ["In", "3g", 0.7476, 0, 0.5], ["Ge", "2d", "1/3", "2/3", 0.5]], "relaxed_in": "r²SCAN", "starting_structure": "a calculated one from the Alexandria database"}, "ground_state": {"method": "r²SCAN", "program": "dft", "energy_above_hull_meV_per_atom": 95, "magnetic_order": "none"}, "notes_on_the_results": {"notes": ["The free electrons' plasma energy is 4.86 eV (4.2 across c and 5.9 along c). The plasmon is given for light polarised along c, where the crystal conducts best. With the transitions between bands, the lowest plasmon lies at 12.87 eV, where that polarisation's ε₁ rises through zero and ε₂, with the free electrons' part, is 0.35.", "For light polarised along c, the ε₂ of the transitions between bands is already over 1 at 0.3 eV, the lowest energy that is looked at, so no onset is given. A clear window, in which it stays under 1 just above the plasmon, is looked for only where the plasmon lies under 5 eV.", "At 633 nm, depending on the polarisation, it reflects 72% across c and 65% along c, a contrast of 7 points.", "The absorption of a small sphere of it in water has no strong, clear peak between 0.5 and 5 eV, but rises to 81 μm² per μm³ by 5 eV. The sphere's plasmon needs ε₁ near −3.5 and a small ε₂.", "From 0.55 eV to 1.46 eV, ε₁ is negative for one polarisation and positive for another. But to count as hyperbolic it has to be larger in size than ε₂ in both, and no such range is 0.05 eV wide. Within that stretch it comes nearest at 1.12 eV, where ε is 14 + 59i across c and −23 + 39i along c."]}, "run_times": {"this_property": ["r²SCAN single point with independent-particle optics (9 atoms, 396 k-points, 125 bands, k·p interpolation between the k-points): 2.7 min on 4 vCPUs (Intel Xeon)."]}}